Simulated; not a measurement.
{"formula": "Zr5Co4", "space_group": "C2/m", "property": "electric field gradients and quadrupole couplings", "method": {"name": "r²SCAN", "program": "dft", "known_error": "In our tests on 74 crystals, none a known magnet or with a U, 83 quadrupole couplings lay typically 10% from the measured ones, but small ones can be far off, and in four salts with nearly degenerate d orbitals Fe's Mössbauer splittings were mostly 1.6 to 3 times too large."}, "notes": ["The gradients are for atoms at rest. Vzz is the tensor's principal value of largest size. A coupling is the size of eQVzz/h, for the isotope's tabulated quadrupole moment Q (Stone, IAEA, INDC(NDS)-0833, 2021). A site's number counts its element's sites in the structure's order.", "The gradients are those of the magnetic state, whose order, uneven filling of the orbitals or slight distortion can give a site a gradient or an asymmetry that the structure's symmetry forbids. Where it makes a site's atoms differ, the largest is given. An NQR line leaves out the hyperfine field of that order, which would split it.", "The remaining notes are on the crystal's structure and ground state.", "r²SCAN puts the magnetic metals Cr, Fe and Co too low in energy beside many of their compounds, so one that has been made can seem unstable, most of all where that element is among its competing phases."], "caution": "Some of these results are doubtful; see the notes after them.", "values": {"sites": {"Zr1": {"Vzz_1e21_V_per_m2": 10.3, "asymmetry": 0.18, "isotope": "91Zr", "quadrupole_coupling_size_MHz": 43.8, "highest_NQR_line_MHz": 13.1}, "Zr2": {"Vzz_1e21_V_per_m2": 1.73, "asymmetry": 0.01, "isotope": "91Zr", "quadrupole_coupling_size_MHz": 7.34, "highest_NQR_line_MHz": 2.2}, "Zr3": {"Vzz_1e21_V_per_m2": 3.3, "asymmetry": 0.54, "isotope": "91Zr", "quadrupole_coupling_size_MHz": 14.0, "highest_NQR_line_MHz": 4.0}, "Co1": {"Vzz_1e21_V_per_m2": -1.19, "asymmetry": 0.8, "Vzz_axis": "along b", "isotope": "59Co", "quadrupole_coupling_size_MHz": 12.0, "highest_NQR_line_MHz": 2.4}, "Co2": {"Vzz_1e21_V_per_m2": -1.47, "asymmetry": 0.77, "Vzz_axis": "at 74° to its shortest bond (to Co)", "isotope": "59Co", "quadrupole_coupling_size_MHz": 14.9, "highest_NQR_line_MHz": 2.99}}}, "structure": {"cell": {"a": 9.472, "b": 4.028, "c": 8.605, "beta": 110.63}, "sites": [["Zr", "2a", 0, 0, 0], ["Zr", "4i", 0.1133, 0, 0.3993], ["Zr", "4i", 0.241, 0, 0.8206], ["Co", "4i", 0.3835, 0, 0.3834], ["Co", "4i", 0.4516, 0, 0.1463]], "relaxed_in": "r²SCAN", "starting_structure": "a calculated one from the Alexandria database"}, "ground_state": {"method": "r²SCAN", "program": "dft", "energy_above_hull_meV_per_atom": 153, "magnetic_order": "antiferromagnetic", "kind_of_order_is_decided_in_this_method": false}, "notes_on_the_results": {"notes": ["By Löwdin's projections, Co1's d orbitals hold 7.90 electrons, and dxy + dx²−y² − (dxz + dyz)/2 − dz² is −0.04, with z along the axis of Vzz; Co2's d orbitals hold 7.93 electrons, and dxy + dx²−y² − (dxz + dyz)/2 − dz² is −0.06, with z along the axis of Vzz. These counts move charge from anions to cations, so they compare only between sites with like neighbours, and to about 0.03 electron. A positive imbalance makes Vzz more positive, but uneven p orbitals, which aren't counted, often outweigh it.", "At Zr1, Zr2 and Zr3, a coarser mesh of k-points may change the gradient by up to a quarter, or by 0.04 × 10²¹ V/m² where it is small.", "Where the asymmetry is near 1, Vzz's sign and axis say little.", "The remaining notes are on the crystal's structure and ground state.", "Started from a learned potential's guess instead, DFT relaxes the crystal into another form, with space group C2/m and 17.06 Å³ per atom, which is 5 meV per atom lower, and which the energy above the hull doesn't count.", "The magnetic order is undecided, since the lowest states are too close to rank with confidence. DFT often gives a metal weak moments that the real one lacks, so this one's may not be real."]}, "run_times": {"this_property": ["r²SCAN single point with electric field gradients, 2 runs (18 atoms, spin-polarised): 2.1 min (300 k-points) and 3.2 min (630 k-points) on 16 vCPUs (Intel Xeon).", "r²SCAN single point (18 atoms, 288 k-points, spin-polarised): 3.7 min on 16 vCPUs (Intel Xeon).", "Together these used 2.4 vCPU-hours."]}}